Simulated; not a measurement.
{"formula": "KCaNpBr6", "space_group": "P-31c", "property": "magnetic ground state among collinear orders", "method": {"name": "r²SCAN+rVV10", "program": "dft", "known_error": "On compounds of Ce, Yb and the actinides in our tests, it told rightly whether a magnet has a net moment or is an antiferromagnet in 29 of 41, and gave moments to 30 of 43 that have no magnetic order."}, "notes": ["The moments are spins alone, and a site's is that within a sphere whose radius is about 0.4 of its atom's shortest bond.", "The values with spin–orbit coupling rest on a further run, with no atom moved and the spins started along c. All the others leave it out. A small change in an actinide's spin doesn't show that the coupling matters little.", "A partly filled 5f shell has several states in r²SCAN, and a calculation can end in one that is up to 0.1 eV per atom above the lowest, with another gap and another ranking of the magnetic orders.", "The moments on neptunium are the spins alone, without the orbital moment, which opposes the spin and is usually as large or larger. The real moments on neptunium, and their order, may be quite different, or they may vanish.", "The fillings of the 5f orbitals in these states weren't compared, so some of the difference between them may not be a coupling of the spins.", "r²SCAN puts the filled 5f levels of neptunium too high and the empty ones too low, so the real gap may be much wider than r²SCAN's, as it was by 1.5 to 2 eV in our tests of three dioxides."], "caution": "Some of these results are doubtful; see the notes after them.", "structure": {"cell": {"a": 7.481, "c": 13.536}, "sites": [["K", "2b", 0, 0, 0], ["Ca", "2c", "1/3", "2/3", 0.25], ["Np", "2d", "2/3", "1/3", 0.25], ["Br", "12i", -0.0017, 0.3643, 0.6292]], "relaxed_in": "r²SCAN+rVV10", "starting_structure": "a calculated one from the Alexandria database"}, "values": {"magnetic_order": "antiferromagnetic", "kind_of_order_is_decided_in_this_method": true, "net_moment_μB_per_formula_unit": 0.0, "site_moments_μB": {"Np": [3.76, -3.76]}, "with_spin_orbit": {"sizes_of_spin_moments_μB": {"Np": 3.63}}, "without_it_on_the_same_k_points": {"sizes_of_spin_moments_μB": {"Np": 3.76}}, "list_of_orders": [{"order": "the ground state's order (spins opposed in 2/3 of the Np–Np pairs at 7.51 Å and 2/3 at 7.99 Å)", "energy_meV_per_magnetic_atom": -53}, {"order": "spins opposed in 2/3 of the Np–Np pairs at 7.51 Å and 1/3 at 7.99 Å", "energy_meV_per_magnetic_atom": -53}, {"order": "spins opposed in 2/3 of the Np–Np pairs at 7.51 Å and half at 7.99 Å", "energy_meV_per_magnetic_atom": -52}, {"order": "spins opposed in none of the Np–Np pairs at 7.51 Å and half at 7.99 Å", "energy_meV_per_magnetic_atom": 0.0}, {"order": "parallel spins", "energy_meV_per_magnetic_atom": 0}]}, "ground_state": {"method": "r²SCAN+rVV10", "program": "dft", "energy_above_hull_meV_per_atom": 45}, "notes_on_the_results": {"notes": ["By their coarse meshes of k-points, the list's energies can be several meV off.", "Spins are opposed in 2/3 of the Np–Np pairs at 7.48 Å and in 2/3 at 8.03 Å. The spins form alternating (110) layers, 3.7 Å apart. With its spins parallel, the net moment is 4.00 μB per formula unit, which counts the spin outside the spheres too.", "This is the lowest state found from six collinear starts. The list's distances and energies, per Np, are from rougher runs with fewer k-points, on the structure relaxed from parallel spins. With the two compared states relaxed and with the full k-points, this state lies 56 meV per Np below parallel spins. The list leaves out further states, from +547 up.", "In its magnetic order, a distortion strains the crystal by up to 0.6% and shifts atoms by up to 0.03 Å, which is averaged out in the structure that is given."]}}